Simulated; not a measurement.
{"formula": "Cs2PaI5Cl", "space_group": "I4mm", "property": "effective masses", "method": {"name": "r²SCAN+rVV10 without spin–orbit coupling or phonons, as the bare bands' conductivity masses, averaged over each edge's carriers at 300 K", "program": "The DFT code and BoltzTraP2 26.3.1"}, "notes": ["A carrier's mass is the harmonic mean over directions.", "The distance to the next band is the least at one k-point, among the states within 0.1 eV of the edge.", "The masses are averaged over magnetic domains.", "The moments are held in their order, which a real crystal may have lost at 300 K. Another order, even of nearly the same energy, can halve or double a heavy mass.", "Values are capped at 50 mₑ. A heavier mass is only rough, and the interpolation's noise can make it far too light.", "In reality an actinide's 5f bands are much changed by spin–orbit coupling and by correlation, which are left out, so the figures for any edge that is made of them are only a rough guide.", "The remaining notes are on the crystal's structure and ground state.", "Few compounds of Pa have been made, so a missing competing phase is likelier than usual.", "A partly filled 5f shell has several states in r²SCAN, and a calculation can end in one that is up to 0.1 eV per atom above the lowest, with another gap and another ranking of the magnetic orders.", "r²SCAN puts the filled 5f levels of protactinium too high and the empty ones too low, so the real gap may be much wider than r²SCAN's, as it was by 1.5 to 2 eV in our tests of three dioxides.", "With spin–orbit coupling a gap in r²SCAN+rVV10 is usually too narrow, so it needn't be nearer the real one than the gap without.", "r²SCAN+rVV10 can choose the wrong magnetic order, or give one to a crystal that really has none."], "caution": "Some of these results are doubtful; see the notes after them.", "values": {"electron_mass_mₑ": 30, "electron_masses_by_direction_mₑ": {"in the ab plane": 36, "along c": 22}, "electron_density_of_states_mass_mₑ": 16, "effective_density_of_conduction_states_at_300_K_per_cm3": 1.6e+21, "distance_to_the_next_conduction_band_of_its_spin_eV": 0.0, "hole_mass_mₑ": "over 50", "hole_masses_by_direction_mₑ": {"in the ab plane": "over 50", "along c": "over 50"}, "hole_density_of_states_mass_mₑ": 20, "effective_density_of_valence_states_at_300_K_per_cm3": 2.3e+21, "distance_to_the_next_valence_band_of_its_spin_eV": 1.49}, "structure": {"cell": {"a": 8.409, "c": 11.375}, "sites": [["Cs", "4b", 0, 0.5, 0], ["Pa", "2a", 0, 0, 0.2431], ["I", "2a", 0, 0, 0.5079], ["I", "8c", 0.255, 0.255, 0.2516], ["Cl", "2a", 0, 0, 0.0143]], "relaxed_in": "r²SCAN+rVV10", "starting_structure": "a calculated one from the Alexandria database"}, "ground_state": {"method": "r²SCAN+rVV10", "program": "dft", "energy_above_hull_meV_per_atom": 10, "magnetic_order": "antiferromagnetic", "kind_of_order_is_decided_in_this_method": false}, "notes_on_the_results": {"notes": ["Holes: 14000 mₑ in the ab plane and 7800 along c, with a harmonic mean of 11000. Their density-of-states mass, with all bands and valleys, is 20.5 mₑ. At the edge's own wavevector, the next band of its spin lies 1.89 eV lower. Among the states within 0.1 eV of the edge, that vertical distance falls to about 1.49 eV.", "The gap of these bands, 1.18 eV, is well under HSE06's, 3.25, so their edges may be other states than the real ones, or have other shapes.", "The magnetic cell is twice as large as the crystal's primitive cell. That folds the bands, so the next band can be the same one, brought from another wavevector.", "The interpolation failed our checks on a uniform k-mesh of 72 points, so these masses are from one of 192, with any finer points near the band edges.", "The remaining notes are on the crystal's structure and ground state.", "The ground state's moments on protactinium are the spins alone, without the orbital moments that spin–orbit coupling brings. The real moments on protactinium, and their order, may be quite different, or they may vanish.", "The magnetic order is undecided, since the lowest states are too close to rank with confidence. The spins lie 8.2 Å or more apart and hardly couple, so they would be paramagnetic at all but the lowest temperatures.", "The gap depends on the order: in r²SCAN+rVV10 and on the same k-points, another state, with a net moment of 1.0 μB per formula unit, has a gap that is 0.07 eV narrower."], "on_the_method": {"known_error": "We have no test on magnets or on bands as narrow as its electrons' and holes', whose masses depend strongly on the functional, and whose real carriers often hop as small polarons."}}, "run_times": {"this_property": ["r²SCAN+rVV10 single point with band energies, 9 runs (18 atoms, 64 k-points, spin-polarised): from 47 s (bands at 18 k-points) to 4.9 min (bands at 320 k-points) on 16 vCPUs, summing to 25 min.", "BoltzTraP2, band interpolation and Boltzmann transport, 2 runs (18 atoms, 14 bands): 3 s (53 irreducible k-points) and 4 s (270 irreducible k-points) on 4 vCPUs (AMD EPYC).", "Together these used 6.7 vCPU-hours."]}}